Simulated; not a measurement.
{"subject": "Segregation of Cl in place of Si to the coincidence interface of Si-terminated CoSi2(111) with β-Si3N4(0001)", "series": ["Guests in place of Si at the coincidence interface of Si-terminated CoSi2(111) with β-Si3N4(0001), in which the guest changes", "Cl in place of Si at the interfaces of CoSi2 (fluorite), in which the other material or the faces that meet changes"], "method": "Plane-wave PAW r²SCAN, at a cutoff of 510 eV, with no spin–orbit coupling, zero-point energy or entropy. The periodic cell has 116 sites and one guest for every 0.49 nm² of the interface, 7.5 Å from its images. Its size is fixed, and its second interface, whose atoms are held, is 15.3 Å away across the CoSi2. The learned potential PET-MAD proposed forms at the interface from 36 starts. r²SCAN relaxed 6 of those forms, mostly the likeliest to be lowest. The perfect crystal, in a cell of 96 sites, was searched likewise. Throughout, the perfect crystal included, the guest replaces one Si atom. It may prefer another sort of site, which isn't compared here. A guest beside a vacancy wasn't tried, and a large one may lie lower there. Nor was it tried on the sites of the Si3N4 or inside that, where it may lie lower. Relaxations ran to 0.015 eV/Å, looser than the program's default, on 6 k-points with a Gaussian smearing of 0.25 eV. Each energy is a single point on 42 k-points, at a smearing of 0.15 eV, with a search for lower electronic states, extrapolated to no smearing. In those the program solves a few k-points and interpolates to the rest, which isn't its default, and the search's trials take a coarser mesh. The other cells' meshes are about as dense. The other methods are such single points on r²SCAN's lowest structures, scaled to their own volume of CoSi2: PBEsol (480 eV, lengths × 0.9993) and RPBE (480 eV, lengths × 1.0144). Neighbours are an element's atoms up to 1.25 times as far as its nearest. A segregation energy is a form's energy less that of the guest's lowest form in the perfect crystal, so a negative one means that the interface binds it. Whether the guest would dissolve or precipitate isn't tested.", "known_errors": "In our tests on 6 cases at interfaces, twice the area moved the lowest segregation energy by 0.04 eV on average (8% of the mean size, and at most 0.11 eV), and the change in the work of separation by 0.07 eV on average (8% of the mean size, and at most 0.18 eV). Harder searches on other potentials found a form over 0.05 eV lower, in the bulk or at the interface, in none of 20 random cases, and on the faces in 4 of 20. None of those tests had a compound wire or SiO2. ", "lab_check": "Too few measurements could be compared to pass or fail our segregation energies at interfaces. Against the only one, a loosely measured enthalpy at Al's interface with Al₂O₃, r²SCAN bound the guest too weakly, by 57% of the measured size.", "clean_interface": {"method": "r²SCAN", "surface_cells_of_wire_and_partner": [4, 1], "angle_between_their_shortest_lattice_vectors_deg": 0.0, "wire_strain_percent": 0, "partner_principal_strains_percent": [-1.2, -1.2], "wire_thickness_A": 15.3, "partner_thickness_A": 11.9, "wire_atoms_in_a_full_layer": 12, "wire_atoms_added_at_the_interface": 0, "wires_outer_layers": [{"atoms": 12, "spacing_from_the_partners_first_layer_A": 2.38}], "pairs_across_the_interface": {"Co-N": {"shortest_A": 2.93}, "Co-Si": {"shortest_A": 2.3, "within_2.84_A": {"pairs_per_nm2": 6.1, "mean_A": 2.3}}, "Si-N": {"shortest_A": 1.77, "within_2.18_A": {"pairs_per_nm2": 8.2, "mean_A": 1.8}}, "Si-Si": {"shortest_A": 2.6, "within_2.66_A": {"pairs_per_nm2": 6.1, "mean_A": 2.6}}}, "a_layer_of_the_wire": "It has 3 planes, over which its values are means. The outermost plane is 1.64 Å from the partner's first layer.", "work_of_separation_J_m2": 3.08, "work_of_parting_one_layer_within_the_wire_J_m2": 3.13, "found_by": "learned potentials' searches over translations and the number of the wire's formula units, with the lowest forms relaxed in r²SCAN. The orientation and termination were chosen, and the interface was kept sharp."}, "doubts": ["Some of these results are doubtful; see the notes after them."], "in_the_perfect_crystal": [{"form": "in place of Si", "r²SCAN": {"site_without_the_guest": {"neighbours": "4 Co at a mean 2.30 Å and 6 Si at a mean 2.66 Å", "Voronoi_volume_A3": 13.5}, "guest_to_neighbours_A": {"Co": [2.25, 2.26, 2.26, 2.26], "Si": [2.79, 2.79, 2.79, 2.8, 2.8, 2.8]}, "guest_Voronoi_volume_A3": 14.3, "largest_move_of_the_host_A": 0.14, "guest_Bader_charge_e": -0.56}}], "at_the_interface": [{"form": "in place of Si, 2.3 Å from the plane", "such_places_per_nm2": 6.13, "r²SCAN": {"site_without_the_guest": {"neighbours": "4 Co at a mean 2.31 Å and 6 Si at a mean 2.65 Å", "Voronoi_volume_A3": 13.2}, "guest_off_that_site_A": 0.55, "guest_to_neighbours_A": {"Co": [2.17, 2.27, 2.27], "Si": [2.51, 2.58, 2.82, 2.94, 2.98, 3.03]}, "guest_Voronoi_volume_A3": 14.9, "largest_move_of_the_host_A": 0.5, "guest_Bader_charge_e": -0.62, "segregation_energy_eV": -0.55}}, {"form": "in place of Si, 2.2 Å from the plane (the roomiest site)", "such_places_per_nm2": 2.04, "r²SCAN": {"site_without_the_guest": {"neighbours": "4 Co at a mean 2.31 Å and 6 Si at a mean 2.66 Å", "Voronoi_volume_A3": 13.6}, "guest_to_neighbours_A": {"Co": [2.3, 2.3, 2.31, 2.33], "Si": [2.82, 2.82, 2.82, 2.91, 2.92, 2.92]}, "guest_Voronoi_volume_A3": 15.2, "largest_move_of_the_host_A": 0.26, "guest_Bader_charge_e": -0.55, "segregation_energy_eV": -0.34}}, {"form": "in place of Si, 0.5 Å from the plane", "such_places_per_nm2": 6.13, "r²SCAN": {"site_without_the_guest": {"neighbours": "1 N at a mean 1.77 Å and 3 Co at a mean 2.32 Å", "Voronoi_volume_A3": 13.2}, "guest_off_that_site_A": 0.94, "guest_to_neighbours_A": {"Si": [2.1], "Co": [2.21, 2.54], "N": [2.56, 2.93, 3.07, 3.11]}, "guest_Voronoi_volume_A3": 15.9, "largest_move_of_the_host_A": 0.57, "guest_Bader_charge_e": -0.74, "segregation_energy_eV": 0.04}}, {"form": "in place of Si, 1.1 Å from the plane (the tightest site)", "such_places_per_nm2": 2.04, "r²SCAN": {"site_without_the_guest": {"neighbours": "1 N at a mean 1.86 Å, 3 Co at a mean 2.24 Å and 6 Si at a mean 2.55 Å", "Voronoi_volume_A3": 11.5}, "guest_off_that_site_A": 0.54, "guest_to_neighbours_A": {"Co": [2.24, 2.24, 2.24], "Si": [2.48, 2.48, 2.49, 3.02, 3.02, 3.02], "N": [2.63]}, "guest_Voronoi_volume_A3": 13.3, "largest_move_of_the_host_A": 0.23, "guest_Bader_charge_e": -0.7, "segregation_energy_eV": 0.27}}], "lowest_form": {"segregation_energy_eV": {"r²SCAN": -0.55, "PBEsol": -0.36, "RPBE": -0.47}, "agreement": "The methods agree on the sign. In r²SCAN, PBEsol and RPBE the interface binds the guest. They span 0.19 eV, or 35% of the largest."}, "cohesion": {"method": "The cell is parted between its two materials by 13 Å of vacuum, with a dipole correction, and relaxed. The change in the work of separation is the guest's energy on the faces less that in its lowest form at the interface (Rice and Wang's measure), so a positive one strengthens it and a negative one embrittles it. This is ideal brittle parting, with no plasticity, and it matters only as far as the guest gathers there. r²SCAN relaxed 2 of the potential's forms on the faces. The two materials stay joined at the cell's second interface.", "lab_check": "This sort missed its lab check, of the sign of a guest's effect on adhesion. With the guest in the lowest form that counted on either face, r²SCAN (in some cases r²SCAN+rVV10) had the right sign in 12 of 13 cases where it lowers a measured adhesion, and in 6 of 11 where it raises one (3 of 11 before we found values on oxides' faces unsound, and stopped counting them). With the guest kept on the wire's face those were 9 of 13 and 9 of 11. Most of the measurements are loose, and a bare face can be far more reactive than a real one.", "doubts": ["Some of these results are doubtful; see the notes after them."], "with_the_guest_on_the_face_of_the_wire": {"form": "in place of Si, 0.7 Å beyond the outermost plane of the face of CoSi2", "r²SCAN": {"site_without_the_guest": {"neighbours": "3 Co at a mean 2.27 Å and 3 Si at a mean 2.61 Å"}, "guest_off_that_site_A": 0.69, "guest_to_neighbours_A": {"Co": [2.47, 2.47, 2.47], "Si": [3.12, 3.12, 3.12, 3.82, 3.83, 3.83, 3.83, 3.83, 3.83]}, "largest_move_of_the_host_A": 0.1, "guest_Bader_charge_e": -0.53, "change_in_work_function_eV": -0.17, "segregation_energy_eV": -3.41}, "change_in_work_of_separation_eV_per_guest": {"r²SCAN": -2.86, "PBEsol": -2.61, "RPBE": -2.71}, "at_this_coverage": {"r²SCAN": {"J_m2": -0.94, "percent_of_the_clean_work": -30.4}}, "agreement": "The methods agree on the sign. In r²SCAN, PBEsol and RPBE it lowers the work of this parting, which may not be the easiest. They span 0.25 eV, or 9% of the largest."}, "with_the_guest_on_the_face_of_the_other_material": "No form there counted, so there's no value, though that parting may be the easier one.", "notes_on_the_results": {"doubts": ["So its faces are metastable, and the value of a guest that disturbs them is unsure by up to about 0.8 eV."]}}, "structure": {"about": "The lowest form at the interface, relaxed in r²SCAN, in Å, from the guest outwards. The interface is normal to z.", "cell": [[7.517, 0.0, 0.0], [-3.759, 6.51, 0.0], [3.759, -2.17, 27.273]], "atoms": "Cl 0.00 0.00 0.00; Co -1.96 -0.75 0.58; Co 0.41 0.30 -2.21; Co 0.25 2.11 0.82; Si -1.64 -0.74 -1.75; Si 0.98 -1.74 1.63; Si -1.81 1.47 1.59; Si 2.42 -0.73 -1.51; Si 2.33 1.39 1.23; Si 0.37 2.54 -1.60; Co 2.89 -0.84 0.90; Si -1.64 -2.95 -0.07; Si -3.36 0.69 -0.13; N 0.94 -1.00 3.20; Si 0.38 -1.81 -3.11; Si -1.45 1.48 -3.09; Si 0.67 2.05 3.10; Si 2.36 -2.95 -0.03; Co -1.55 -2.87 -2.35; Si 2.57 -0.38 3.09; Si 2.22 1.46 -3.08; Co -3.36 0.51 -2.35; N 2.35 1.40 3.11; N -2.40 1.43 3.24; Co 2.29 -2.85 -2.33; Co -3.46 2.87 0.84; Si 0.39 0.35 -4.56; Si -3.38 2.69 -1.56; Si 0.11 -1.45 4.63; N -0.05 1.58 4.61; N -1.45 -0.78 4.59; Si -1.62 0.91 4.64; Si 4.26 -2.31 1.62; Si -3.74 2.48 3.09; Si 4.10 -1.74 -3.16; N -0.05 -3.15 4.60; Co 0.38 -1.80 -5.39; N 3.32 -0.79 4.61; Co -1.47 1.44 -5.37; Si -3.38 0.38 -4.66; Si 2.26 -2.88 -4.64; Co 2.25 1.45 -5.38; N 0.94 -1.00 6.07; N 4.67 -2.76 3.24; Si -1.49 -0.72 -6.17; Si 0.75 2.07 6.07; Si 2.52 -0.30 6.06; Si 2.26 -0.72 -6.17; N 2.32 1.40 6.04; Si 0.39 2.53 -6.17; N -2.43 1.42 6.08; Si 4.70 -1.80 4.64; Co 4.14 -1.80 -5.42; Si -3.37 2.53 -6.15; Si -3.82 2.43 6.06; Si 0.13 -1.44 7.54; N -0.08 1.63 7.53; N -1.45 -0.77 7.53; Si -1.65 0.94 7.55; Si 0.41 -1.79 -7.68; Si -5.26 3.62 -4.65; Si -1.50 1.44 -7.67; N 4.67 -2.73 6.09; N -0.05 -3.15 7.52; N 3.30 -0.79 7.52; Si -3.34 -1.84 -7.70; Co -1.47 -0.73 -8.47; Co 2.33 -0.72 -8.47; Co 0.38 2.47 -8.47; Si 4.70 -1.80 7.54; N 0.94 -0.99 9.00; Si 0.42 0.30 -9.23; Si 0.74 2.09 8.98; Si 2.51 -0.29 8.98; N 2.31 1.41 8.97; Si -5.24 1.44 -7.68; N -2.44 1.42 9.00; Co -3.39 2.56 -8.45; Si -3.31 0.39 -9.23; Si -1.48 3.60 -9.14; Si -3.83 2.44 8.98; N 4.67 -2.71 9.01; Si 0.11 -1.44 10.46; N -0.08 1.66 10.44; N -1.45 -0.76 10.47; Si -1.64 0.95 10.47; N -0.05 -3.15 10.44; Si -1.46 -0.75 -10.82; N 3.29 -0.77 10.44; Si 0.34 2.35 -10.72; Si 2.47 -0.75 -10.72; Si -5.28 3.62 -9.23; Si -3.43 2.65 -10.72; Co 0.54 0.09 -11.57; Si 4.68 -1.77 10.46; N 0.90 -0.99 11.93; Co -3.19 0.56 -11.57; Co -1.46 3.59 -11.40; Si 0.76 2.13 11.88; Si 2.46 -0.27 11.88; N 2.30 1.42 11.89; N -2.43 1.41 11.93; Si -1.26 1.42 -12.33; Si 0.32 -2.01 -12.33; Si -0.07 -4.11 11.88; Si -3.44 -1.66 -12.33; N 4.67 -2.67 11.93; Si -5.22 1.42 -11.97; Co -5.48 3.61 -11.57; N -0.03 1.70 13.32; Si 0.19 -1.52 13.44; N -1.46 -0.75 13.44; Si -1.62 1.06 13.44; N -0.04 -3.21 13.32; N 3.22 -0.75 13.32; Si 4.57 -1.80 13.44"}, "notes_on_the_results": {"doubts": ["This cell is only 7.5 Å wide, so its energies depend on the coverage. "]}, "run_times": ["relaxations with the learned potential PET-MAD, which propose the guest's sites, 3 runs (96 to 116 atoms): 72 to 289 s each on 16 vCPUs (AMD EPYC).", "r²SCAN relaxation, 17 runs (96 to 116 atoms): 70 to 338 s each on 8 vCPUs (AMD EPYC, Intel Xeon).", "r²SCAN single point, with a search for lower electronic states, in the DFT code, 7 runs (96 to 116 atoms): 477 to 1,059 s each on 8 vCPUs (AMD EPYC).", "PBEsol stresses of the perfect crystal, for its lattice, in the DFT code (3 atoms): 6 s on 16 vCPUs (AMD EPYC).", "PBEsol single point, with a search for lower electronic states, in the DFT code, 4 runs (96 to 116 atoms): 275 to 568 s each on 8 vCPUs (AMD EPYC, Intel Xeon).", "RPBE stresses of the perfect crystal, for its lattice, in the DFT code (3 atoms): 6 s on 16 vCPUs (AMD EPYC).", "RPBE single point, with a search for lower electronic states, in the DFT code, 4 runs (96 to 116 atoms): 225 to 703 s each on 8 vCPUs (AMD EPYC, Intel Xeon).", "r²SCAN single point, with a search for lower electronic states, in the DFT code, 3 runs (116 atoms): 33 to 41 s each on one H200.", "PBEsol single point, with a search for lower electronic states, in the DFT code, 3 runs (116 atoms): 19 to 23 s each on one H200.", "RPBE single point, with a search for lower electronic states, in the DFT code, 3 runs (116 atoms): 19 to 22 s each on one H200."]}